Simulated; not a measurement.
{"series": "Knocking Zr, kicked with any ligands of its own, off monoclinic ZrO₂, along the normal", "what_changes": "the face and its ending, and with them the slab", "about": "These values are gathered from the members' own records, and the series may have further members that aren't given here. A pair of members is compared in the methods that have both. The methods disagree on it if two put it in opposite orders, each by more than any stated margin, and it's otherwise too close to tell if one is within that margin. Signs are counted likewise. A percentage is null where the mean size is within the margin. Agreement between methods doesn't show that they're right.", "quantities": [{"quantity": "the least kick that takes it off, in eV", "methods_and_checks": ["Molecular dynamics in r²SCAN in VASP, on few k-points, with each threshold found to within 3%. Where surfaces are compared, each has one site, chosen for its few bonds to the host, and beside a foreign atom if any is. It needn't be the easiest site. A group's atoms all get the same velocity, and the threshold for a recoil of just one of them could be quite different. A sample was searched again in other functionals. Three thresholds in r²SCAN were checked against electron-beam damage. A threshold's largest part is the energy to free an atom, which was checked by 24 elements' cohesive energies, without zero-point or spin–orbit terms. In r²SCAN those are a mean of 0.36 eV (6%) off, and the differences between elements 0.51 eV (25%), of which 94% have the right sign. The three thresholds meet the marks that were set beforehand, and those differences miss theirs, of 20%. Neither check has a surface of this sort, so it's unchecked."], "members": [{"member": "a rearranged form of bare monoclinic ZrO₂(001): Zr from atom 49, with 5 bonds to O", "note": "ZrO₂ leaves. Its own record lists doubts.", "r²SCAN": 12.2}, {"member": "bare monoclinic ZrO₂(-111): Zr from atom 96, with 6 bonds to O", "note": "ZrO₂ leaves. Its own record lists doubts.", "r²SCAN": 17.7}, {"member": "fluorinated monoclinic ZrO₂(-111), with 18.0 F per nm²: ZrF from atom 111, with 7 bonds to F and O", "note": "ZrF₃ leaves. Its own record lists doubts.", "r²SCAN": 15.0}, {"member": "fluorinated monoclinic ZrO₂(001), with 7.5 bridging F per nm²: Zr from atom 88, with 6 bonds to F and O", "note": "ZrF₂O leaves. Its own record lists doubts.", "r²SCAN": 13.6}, {"member": "hydroxylated monoclinic ZrO₂(-111), with 2.3 terminal OH, 2.3 bridging OH and 2.3 H₂O per nm²: Zr from atom 114, with 6 bonds to O", "note": "ZrO(OH)₂ leaves. Its own record lists doubts.", "r²SCAN": 19.5}, {"member": "hydroxylated monoclinic ZrO₂(-111), with 4.5 bridging OH per nm²: Zr from atom 99, with 6 bonds to O", "note": "ZrO₂ leaves. After a weaker kick it comes back while moving fast sideways, and might then bounce off. Its own record lists doubts.", "r²SCAN": 22.0}, {"member": "hydroxylated monoclinic ZrO₂(001), with 7.5 bridging OH per nm²: Zr from atom 96, with 6 bonds to O", "note": "ZrO(OH)₂ leaves. Its own record lists doubts.", "r²SCAN": 11.7}]}, {"quantity": "the frozen removal energy, in eV", "methods_and_checks": ["In VASP, on few k-points. The energy to take the kicked atoms far away with every atom frozen, theirs and the slab's, as single points on the r²SCAN structure. The slab and the free atoms are each neutral, and each the lowest that a few starting spins led to. The other methods start from r²SCAN's electronic states, and only rVV10 has long-range dispersion. Nothing relaxes, so it's more than a desorption energy. It can't be measured."], "members": [{"member": "a rearranged form of bare monoclinic ZrO₂(001): Zr from atom 49, with 5 bonds to O", "note": "Its own record lists doubts.", "r²SCAN": 22.19, "r²SCAN+rVV10": 22.49, "PBEsol": 22.93, "RPBE": 20.68, "HSE06": 22.53}, {"member": "bare monoclinic ZrO₂(-111): Zr from atom 96, with 6 bonds to O", "note": "Its own record lists doubts.", "r²SCAN": 23.54, "r²SCAN+rVV10": 23.86, "PBEsol": 24.06, "RPBE": 21.76, "HSE06": 23.94}, {"member": "fluorinated monoclinic ZrO₂(-111), with 18.0 F per nm²: ZrF from atom 111, with 7 bonds to F and O", "note": "Its own record lists doubts.", "r²SCAN": 19.89, "r²SCAN+rVV10": 20.28, "PBEsol": 19.7, "RPBE": 17.54, "HSE06": 19.88}, {"member": "fluorinated monoclinic ZrO₂(001), with 7.5 bridging F per nm²: Zr from atom 88, with 6 bonds to F and O", "note": "Its own record lists doubts.", "r²SCAN": 24.42, "r²SCAN+rVV10": 24.74, "PBEsol": 24.93, "RPBE": 22.45, "HSE06": 25.0}, {"member": "hydroxylated monoclinic ZrO₂(-111), with 2.3 terminal OH, 2.3 bridging OH and 2.3 H₂O per nm²: Zr from atom 114, with 6 bonds to O", "note": "Its own record lists doubts.", "r²SCAN": 23.61, "r²SCAN+rVV10": 23.96, "PBEsol": 24.09, "RPBE": 21.71, "HSE06": 24.03}, {"member": "hydroxylated monoclinic ZrO₂(-111), with 4.5 bridging OH per nm²: Zr from atom 99, with 6 bonds to O", "note": "Its own record lists doubts.", "r²SCAN": 23.43, "r²SCAN+rVV10": 23.78, "PBEsol": 24.1, "RPBE": 21.7, "HSE06": 23.75}, {"member": "hydroxylated monoclinic ZrO₂(001), with 7.5 bridging OH per nm²: Zr from atom 96, with 6 bonds to O", "note": "Its own record lists doubts.", "r²SCAN": 23.62, "r²SCAN+rVV10": 23.95, "PBEsol": 24.07, "RPBE": 21.66, "HSE06": 24.13}], "agreement": {"margin": 0.1, "all methods": {"on_each_member's_sign": {"agree": 7, "disagree": 0}, "on_each_pair's_order": {"agree": 15, "disagree": 0, "too_close_to_tell": 6}}, "r²SCAN+rVV10 against r²SCAN": {"on_each_member's_sign": {"agree": 7, "disagree": 0}, "on_each_pair's_order": {"agree": 17, "disagree": 0, "too_close_to_tell": 4}, "mean_difference": 0.337, "mean_absolute_difference_as_percent_of_the_mean_size": 1.5, "mean_absolute_difference_in_changes_between_members_as_percent_of_their_mean_size": 2.2}, "PBEsol against r²SCAN": {"on_each_member's_sign": {"agree": 7, "disagree": 0}, "on_each_pair's_order": {"agree": 15, "disagree": 0, "too_close_to_tell": 6}, "mean_difference": 0.454, "mean_absolute_difference_as_percent_of_the_mean_size": 2.2, "mean_absolute_difference_in_changes_between_members_as_percent_of_their_mean_size": 19.7}, "RPBE against r²SCAN": {"on_each_member's_sign": {"agree": 7, "disagree": 0}, "on_each_pair's_order": {"agree": 15, "disagree": 0, "too_close_to_tell": 6}, "mean_difference": -1.89, "mean_absolute_difference_as_percent_of_the_mean_size": 8.2, "mean_absolute_difference_in_changes_between_members_as_percent_of_their_mean_size": 19.1}, "HSE06 against r²SCAN": {"on_each_member's_sign": {"agree": 7, "disagree": 0}, "on_each_pair's_order": {"agree": 18, "disagree": 0, "too_close_to_tell": 3}, "mean_difference": 0.366, "mean_absolute_difference_as_percent_of_the_mean_size": 1.6, "mean_absolute_difference_in_changes_between_members_as_percent_of_their_mean_size": 13.4}}}]}